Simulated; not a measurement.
{"formula": "TiNi9As2", "space_group": "P4/mmm", "property": "Bader charges", "method": {"name": "r²SCAN, with Bader's analysis of the density", "program": "our DFT code", "known_error": "In our tests on over 100 crystals, our DFT code's and VASP's mean charges of an element differed by 0.01 e in the median, and by about 0.3 e at most, in perchlorates, where our DFT code's match a calculation with all the electrons."}, "notes": ["Sites are numbered by element in the order of the structure's list, and are given only where an element's atoms differ by 0.05 e or more.", "A Bader charge is not an oxidation state: in a salt it's usually smaller, and in an alloy it also counts how the atoms share the space.", "Our own script averages the atoms' charges, and gives any maximum of the density on a bond between two like atoms of a non-metal or metalloid to those atoms.", "Electrons between the atoms, as in an electride, count as an atom's unless the density has a maximum there."], "caution": "The crystal's structure or ground state is in some doubt; see the notes after the results.", "values": {"mean_charges_e": {"Ti": 1.46, "Ni": -0.12, "As": -0.2}, "charges_of_unlike_sites_e": {"Ni1": -0.43, "Ni2": 0.07, "Ni3": 0.05, "Ni4": -0.21}, "mean_basin_volumes_Å3": {"Ti": 8.8, "Ni": 10.9, "As": 14.1}}, "structure": {"cell": {"a": 3.554, "c": 10.707}, "sites": [["Ti", "1a", 0, 0, 0], ["Ni", "1c", 0.5, 0.5, 0], ["Ni", "2e", 0, 0.5, 0.5], ["Ni", "2h", 0.5, 0.5, 0.3354], ["Ni", "4i", 0, 0.5, 0.1673], ["As", "2g", 0, 0, 0.333]], "relaxed_in": "r²SCAN", "starting_structure": "a calculated one from the Alexandria database"}, "ground_state": {"method": "r²SCAN", "program": "our DFT code", "energy_above_hull_meV_per_atom": 52, "magnetic_order": "ferromagnetic", "kind_of_order_is_decided_in_this_method": false}, "notes_on_the_results": {"notes": ["The remaining notes are on the crystal's structure and ground state.", "The magnetic order is undecided, since the lowest states are too close to rank with confidence. DFT often gives a metal weak moments that the real one lacks, so this one's may not be real."]}, "run_times": {"this_property": ["Our DFT code, r²SCAN single point with Bader charges (12 atoms, 784 k-points, spin-polarised): 1.7 min on 16 vCPUs (Intel Xeon)."]}}